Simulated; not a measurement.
{"material": "amorphous SiO₂/largely crystalline HfO₂ with an oxide layer of 75% Zr and 25% Nb", "family": "dipole layers between amorphous silica and largely crystalline hafnia", "design": {"dopant": "Nb", "codopant": "Zr", "share": 75}, "added_cations_1e14_per_cm2": {"Nb": 1.81, "Zr": 5.44}, "method": "Learned potentials made this structure. NEP89 quenched the two films, and PET-MAD relaxed them, and then, with every mass set to 25 u, melted the middle of the stack at 5000 K, held it at 3200 K for 4.5 ps, cooled it to 1400 K in 9 ps and then to 100 K, and relaxed it. r²SCAN at 500 eV (PAW, Γ point, dipole correction) then relaxed it for up to 12 steps, towards 0.12 eV/Å. Atoms tagged 0 stayed where the potentials put them, and those tagged 2 moved as one body. The undoped stacks' and crystalline oxides' values were calculated beforehand in the DFT code, with the same PAW files. A threshold shift is the vacuum step of a blank, which is the same stack with a layer of HfO₂, less this stack's.", "check_against_measurements": "This method missed its check: for six elements, differences between mean shifts were 0.32 V off, where 0.25 was allowed and predicting no change gives 0.44. That supports a large change's direction, and not its size. The other quantities are unchecked. No measured shift was compared for Nb. No measured shift was compared for Zr.", "limits": "There is no silicon channel, gate metal or fixed charge, and the layer was put at the interface by hand. The potentials have no explicit long-range electrostatics. PET-MAD's energies favour large dipoles more than r²SCAN's do, so it probably exaggerates differences between layers. The slab's free faces can set its gap. The melt's height is fixed by an assumed volume for each oxide, which the added thickness mostly repeats.", "note": "This is one small glass. Its step scatters from glass to glass by 0.6 to 1.2 V, depending on the layer, so only the mean of many is a prediction. A state's shares are as the DFT code divides it among the atoms, and another division would give other shares.", "zero_of_the_shifts": "The blank only adds HfO₂ to HfO₂, which should shift nothing, yet its vacuum step lies 0.26 ± 0.05 V from that of the stack with no layer, for an unknown cause. So the zero of these shifts is unsure by about that much, and those from the blank were mostly more negative than the measured ones. This layer's mean shift is negative from the blank and positive from the stack with no layer, so the calculation doesn't show which way it moves a threshold.", "threshold_shift_of_all_cells_V": {"mean": -0.087, "standard_error": 0.065, "cells": 128, "mean_from_the_stack_with_no_layer": 0.178}, "r2SCAN": {"vacuum_step_hafnia_less_silica_eV": -1.846, "slab_gap_eV": 4.166, "highest_filled_state_shares": {"O": 0.96, "Si": 0.01, "Hf": 0.02, "Nb": 0.0, "Zr": 0.01}, "lowest_empty_state_shares": {"O": 0.33, "Si": 0.01, "Hf": 0.09, "Nb": 0.5, "Zr": 0.08}, "threshold_shift_V": 0.495, "largest_force_left_eV_per_angstrom": 0.093, "dopants": {"Nb": {"effective_coordination_number": 4.39, "oxygen_bond_angstrom": 1.898, "share_of_its_oxygens_on_Si": 0.22, "share_of_its_oxygens_on_Hf": 0.56}, "Zr": {"effective_coordination_number": 4.48, "oxygen_bond_angstrom": 2.021, "share_of_its_oxygens_on_Si": 0.19, "share_of_its_oxygens_on_Hf": 0.48}}, "Si_O_Si_bridges": 43, "oxygens_on_one_Si": 10, "O_O_bonds": 0}, "structure_from_the_learned_potentials": {"cell_angstrom": [10.5, 10.5, 29.0], "elements": "O O O O Si O O Si O Si O Si O O O O O Si Si O O Si Si Si O Si O O O Si O O O Si Si O O O Si O Si O O Si O Si O O Si O O O O O Si O O O O O O Si O Si Si O O O Si O O Si O O Hf O O O O O Hf O Hf Hf O O O Hf Hf O Hf Hf O O Hf Hf O O O O O O O O O Hf O O Hf Hf O O O O O O O Hf O O O Hf Hf Hf O Hf Hf O O O Hf O O O Hf O O O Hf O Hf O Hf O O O O Nb Zr Zr O Zr Nb O Zr O O O O O O O O O Zr O O Zr O", "tags": "1110101011001110101010100111111101010000011100000000000110011100111100011122121222121121222221111111221212212122121121211121112222122112211121221111111111111111111111111", "positions_angstrom": [[2.922, 5.5, 11.497], [7.618, 7.38, 9.958], [8.6, 2.282, 12.25], [5.884, 2.443, 5.383], [1.53, 1.779, 10.976], [0.564, 1.267, 5.298], [6.204, 2.738, 11.219], [8.22, 1.629, 8.183], [9.193, 6.001, 8.942], [3.109, 6.015, 10.005], [4.979, 0.571, 7.148], [3.121, 4.092, 7.565], [6.896, 0.298, 11.796], [0.578, 9.179, 9.799], [0.647, 8.408, 12.354], [8.508, 2.124, 5.143], [9.444, 10.274, 11.707], [9.2, 8.319, 5.76], [1.673, 8.38, 8.885], [8.0, 7.351, 5.154], [5.371, 0.75, 9.734], [5.835, 0.018, 8.401], [8.32, 0.642, 12.501], [1.862, 1.843, 8.66], [3.276, 1.653, 5.514], [4.421, 8.048, 8.804], [8.307, 2.152, 9.699], [3.314, 4.829, 8.969], [9.474, 6.497, 11.696], [10.281, 7.138, 12.927], [8.002, 4.598, 10.882], [1.811, 6.893, 9.542], [7.012, 6.582, 7.431], [8.579, 6.054, 10.441], [3.934, 6.487, 6.052], [3.161, 9.052, 9.052], [9.583, 1.3, 7.38], [5.411, 6.386, 5.358], [4.66, 1.943, 6.332], [0.157, 7.94, 5.111], [6.974, 6.236, 5.83], [1.539, 0.301, 11.702], [2.858, 1.96, 9.969], [7.791, 3.003, 10.983], [1.915, 0.639, 7.568], [9.534, 1.0, 5.776], [1.792, 3.168, 7.697], [2.84, 7.321, 5.193], [8.152, 7.243, 8.391], [7.395, 0.229, 7.995], [2.162, 9.77, 5.307], [4.149, 7.168, 7.494], [7.429, 4.682, 5.511], [3.195, 5.057, 6.278], [1.643, 8.293, 5.69], [4.174, 5.612, 14.234], [4.44, 6.979, 10.012], [9.048, 9.944, 5.509], [7.467, 2.858, 7.425], [9.241, 7.566, 14.102], [5.609, 8.62, 18.317], [5.638, 1.205, 11.26], [4.41, 3.12, 7.422], [1.981, 0.748, 5.923], [2.444, 3.167, 16.051], [0.554, 1.671, 9.641], [5.743, 8.919, 8.58], [1.086, 2.972, 11.918], [7.337, 3.072, 5.817], [9.196, 7.953, 7.363], [1.437, 8.235, 7.287], [0.404, 9.674, 11.358], [5.86, 0.807, 17.992], [0.501, 8.648, 20.2], [2.21, 0.522, 23.461], [0.457, 6.921, 23.886], [4.083, 3.405, 20.188], [2.213, 9.769, 21.877], [7.441, 8.619, 20.137], [5.711, 9.776, 21.874], [9.209, 0.524, 23.459], [5.71, 7.249, 22.074], [9.217, 9.949, 19.748], [5.71, 0.526, 23.458], [9.285, 8.345, 18.333], [3.878, 0.673, 19.638], [5.71, 1.999, 22.068], [9.164, 4.724, 19.838], [7.461, 8.363, 22.357], [7.461, 4.481, 23.831], [5.71, 5.776, 23.462], [0.462, 3.109, 22.359], [3.961, 4.48, 23.834], [0.354, 3.393, 20.221], [3.944, 7.372, 18.561], [0.39, 2.111, 18.57], [10.113, 9.648, 15.943], [2.294, 8.622, 18.28], [6.396, 4.861, 15.598], [5.431, 10.368, 14.882], [0.46, 4.479, 23.831], [9.211, 7.244, 22.065], [7.444, 0.613, 20.014], [7.463, 6.923, 23.884], [4.384, 0.955, 12.221], [7.461, 3.113, 22.357], [2.21, 7.242, 22.071], [2.422, 10.14, 14.759], [3.959, 8.361, 22.361], [7.299, 7.48, 18.297], [7.46, 9.731, 23.832], [0.459, 9.728, 23.828], [7.471, 3.382, 20.223], [2.21, 1.992, 22.07], [3.379, 1.876, 16.402], [3.943, 8.684, 20.248], [3.958, 6.922, 23.889], [5.718, 4.777, 19.744], [9.211, 1.995, 22.07], [7.557, 5.932, 19.675], [2.26, 3.071, 18.604], [2.296, 4.693, 19.785], [3.96, 3.112, 22.359], [2.856, 6.51, 13.13], [0.905, 2.682, 16.508], [2.122, 10.05, 19.722], [2.21, 5.772, 23.463], [5.71, 4.527, 21.876], [3.959, 1.672, 23.885], [3.961, 9.73, 23.834], [4.136, 2.165, 18.303], [7.459, 1.673, 23.883], [9.208, 9.772, 21.874], [0.416, 0.692, 20.118], [5.679, 10.013, 19.74], [9.211, 4.521, 21.873], [0.46, 1.67, 23.889], [2.29, 6.079, 18.327], [0.702, 7.389, 18.478], [9.102, 3.616, 18.107], [9.21, 5.775, 23.457], [9.2, 0.897, 18.219], [0.461, 8.358, 22.356], [2.212, 4.521, 21.878], [7.564, 8.856, 16.481], [9.326, 4.226, 14.654], [0.916, 6.156, 13.521], [4.702, 5.582, 16.003], [8.181, 4.253, 16.162], [7.1, 0.236, 15.731], [7.566, 2.197, 16.372], [0.352, 3.22, 13.766], [9.307, 7.968, 15.954], [4.09, 7.257, 16.428], [3.963, 10.064, 13.601], [4.039, 5.919, 20.054], [0.195, 1.397, 14.282], [0.333, 7.092, 16.525], [8.142, 0.317, 14.066], [3.684, 8.251, 12.908], [5.618, 6.062, 18.039], [1.534, 0.534, 17.916], [5.773, 3.386, 18.246], [2.175, 3.576, 14.52], [1.088, 0.487, 15.834], [8.316, 6.308, 16.876], [0.276, 5.881, 19.748], [7.461, 2.048, 18.535], [3.406, 4.361, 16.666]]}, "structure_after_r2SCAN": {"cell_angstrom": [10.5, 10.5, 29.0], "elements": "O O O O Si O O Si O Si O Si O O O O O Si Si O O Si Si Si O Si O O O Si O O O Si Si O O O Si O Si O O Si O Si O O Si O O O O O Si O O O O O O Si O Si Si O O O Si O O Si O O Hf O O O O O Hf O Hf Hf O O O Hf Hf O Hf Hf O O Hf Hf O O O O O O O O O Hf O O Hf Hf O O O O O O O Hf O O O Hf Hf Hf O Hf Hf O O O Hf O O O Hf O O O Hf O Hf O Hf O O O O Nb Zr Zr O Zr Nb O Zr O O O O O O O O O Zr O O Zr O", "tags": "1110101011001110101010100111111101010000011100000000000110011100111100011122121222121121222221111111221212212122121121211121112222122112211121221111111111111111111111111", "positions_angstrom": [[3.116, 5.458, 11.529], [7.627, 7.398, 9.961], [8.668, 2.314, 12.196], [5.884, 2.443, 5.383], [1.612, 1.783, 10.972], [0.564, 1.267, 5.298], [6.22, 2.676, 11.29], [8.22, 1.629, 8.183], [9.191, 6.0, 8.948], [3.179, 6.016, 10.03], [4.979, 0.571, 7.148], [3.121, 4.092, 7.565], [6.991, 0.267, 11.881], [0.608, 9.202, 9.757], [0.736, 8.386, 12.26], [8.508, 2.124, 5.143], [9.516, 10.282, 11.693], [9.2, 8.319, 5.76], [1.707, 8.37, 8.883], [8.0, 7.351, 5.154], [5.432, 0.7, 9.781], [5.835, 0.018, 8.401], [8.44, 0.693, 12.492], [1.862, 1.843, 8.66], [3.276, 1.653, 5.514], [4.446, 8.049, 8.79], [8.285, 2.159, 9.694], [3.319, 4.834, 8.97], [9.466, 6.487, 11.713], [10.41, 7.12, 12.85], [7.946, 4.616, 10.868], [1.871, 6.905, 9.6], [7.012, 6.582, 7.431], [8.569, 6.063, 10.445], [3.934, 6.487, 6.052], [3.189, 9.054, 9.046], [9.583, 1.3, 7.38], [5.411, 6.386, 5.358], [4.66, 1.943, 6.332], [0.157, 7.94, 5.111], [6.974, 6.236, 5.83], [1.572, 0.319, 11.691], [2.91, 1.914, 9.928], [7.787, 3.013, 10.982], [1.915, 0.639, 7.568], [9.534, 1.0, 5.776], [1.792, 3.168, 7.697], [2.84, 7.321, 5.193], [8.152, 7.243, 8.391], [7.395, 0.229, 7.995], [2.162, 9.77, 5.307], [4.149, 7.168, 7.494], [7.429, 4.682, 5.511], [3.195, 5.057, 6.278], [1.643, 8.293, 5.69], [4.666, 5.619, 14.268], [4.5, 6.988, 10.0], [9.048, 9.944, 5.509], [7.467, 2.858, 7.425], [9.521, 7.636, 14.119], [5.99, 8.889, 18.276], [5.711, 1.121, 11.31], [4.41, 3.12, 7.422], [1.981, 0.748, 5.923], [2.755, 3.538, 16.032], [0.577, 1.724, 9.677], [5.761, 8.917, 8.546], [1.312, 3.039, 11.898], [7.337, 3.072, 5.817], [9.196, 7.953, 7.363], [1.437, 8.235, 7.287], [0.467, 9.681, 11.319], [6.215, 1.066, 17.904], [0.878, 8.95, 20.162], [2.573, 0.84, 23.43], [0.82, 7.238, 23.854], [4.455, 3.699, 20.14], [2.576, 10.086, 21.845], [7.818, 8.912, 20.098], [6.074, 10.094, 21.842], [9.572, 0.841, 23.428], [6.073, 7.567, 22.043], [9.585, 10.24, 19.714], [6.073, 0.844, 23.426], [9.677, 8.647, 18.292], [4.241, 0.976, 19.543], [6.073, 2.317, 22.036], [9.523, 5.025, 19.811], [7.824, 8.68, 22.326], [7.824, 4.798, 23.799], [6.073, 6.093, 23.43], [0.825, 3.426, 22.328], [4.324, 4.797, 23.802], [0.709, 3.696, 20.198], [4.318, 7.649, 18.511], [0.725, 2.422, 18.553], [10.513, 9.892, 15.857], [2.67, 8.911, 18.242], [6.875, 5.167, 15.628], [5.753, 10.406, 14.919], [0.823, 4.796, 23.799], [9.574, 7.562, 22.033], [7.779, 0.899, 19.971], [7.826, 7.24, 23.852], [4.472, 0.755, 12.264], [7.824, 3.43, 22.325], [2.573, 7.559, 22.039], [2.782, 10.194, 14.838], [4.322, 8.678, 22.329], [7.698, 7.747, 18.279], [7.824, 10.048, 23.8], [0.822, 10.046, 23.796], [7.832, 3.672, 20.195], [2.573, 2.309, 22.038], [3.586, 2.143, 16.267], [4.312, 8.99, 20.206], [4.321, 7.239, 23.858], [6.088, 5.052, 19.716], [9.574, 2.312, 22.038], [7.922, 6.225, 19.689], [2.613, 3.321, 18.621], [2.66, 4.982, 19.753], [4.323, 3.43, 22.327], [3.062, 6.224, 13.281], [1.228, 3.127, 16.524], [2.486, 10.352, 19.684], [2.573, 6.09, 23.431], [6.073, 4.845, 21.844], [4.322, 1.989, 23.854], [4.324, 10.048, 23.803], [4.47, 2.47, 18.201], [7.822, 1.991, 23.851], [9.571, 10.09, 21.842], [0.781, 0.995, 20.096], [6.026, 10.294, 19.685], [9.574, 4.839, 21.841], [0.823, 1.987, 23.857], [2.661, 6.356, 18.287], [1.078, 7.676, 18.437], [9.469, 3.853, 18.117], [9.573, 6.092, 23.425], [9.56, 1.159, 18.196], [0.824, 8.676, 22.325], [2.575, 4.838, 21.846], [7.946, 9.065, 16.455], [9.557, 4.383, 14.519], [1.009, 6.039, 13.357], [5.156, 5.791, 16.018], [8.607, 4.472, 16.154], [7.384, 0.434, 15.769], [7.937, 2.445, 16.363], [0.691, 3.577, 13.711], [9.702, 8.219, 15.916], [4.48, 7.464, 16.366], [4.272, 9.868, 13.699], [4.407, 6.213, 20.018], [0.733, 1.768, 14.334], [0.746, 7.359, 16.478], [8.419, 0.467, 14.088], [3.745, 8.025, 13.135], [6.011, 6.331, 18.03], [1.879, 0.835, 17.89], [6.136, 3.651, 18.211], [2.481, 4.178, 14.549], [1.524, 0.742, 15.828], [8.782, 6.536, 16.939], [0.639, 6.174, 19.706], [7.814, 2.321, 18.503], [3.868, 4.538, 16.749]]}, "run_times": ["melt and quench of 2 cells with the learned potential PET-MAD, 64 runs (169 atoms): 2,537 to 5,374 s each on 4 vCPUs (AMD EPYC, Intel Xeon).", "r²SCAN relaxation, 128 runs (169 atoms): 93 to 1,081 s each on 16 vCPUs (AMD EPYC, Intel Xeon).", "HSE06 single point, 4 runs (169 atoms): 486 to 819 s each on 16 vCPUs (AMD EPYC, Intel Xeon)."]}